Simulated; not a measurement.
{"formula": "Rb3La(PO4)2", "space_group": "P-3m1", "property": "orbital make-up of the electronic states", "method": {"name": "r²SCAN, with Löwdin's projections of the states", "program": "our DFT code", "known_error": "In our tests on 61 crystals, our DFT code and VASP agreed within 0.05 eV on a centre and 1 point on a share nine times in ten, but another choice of orbitals often changes a share by 10 to 60% of itself, and typically moves a centre by 0.1 eV, or by 0.3 for an early metal's d and 0.7 for a metal's p."}, "notes": ["Our DFT code projects the states on free atoms' orbitals, made orthogonal by Löwdin's method, and our own script averages over energy, so counts and shares are approximate.", "A shell's centre is the mean energy of the middle 80% of its filled states, over all its element's atoms, and its marks are the means around their 10% and 90% points. Its count includes its share of the bonds, so a formally empty shell has one too.", "What a shell has below the lowest energy that is counted, as in the 2s bands of N, O and F, is left out, so its count can be short.", "Energies are from the valence-band top, and states are counted down to −12 eV, or −17 for Rb 4p. A shell may have gaps between its marks, so its centre is a mean and needn't be a level. Weight in a distant band can pull a mark far out, and the centre too.", "The shares of the highest filled and the lowest empty state are means over any states that are degenerate with them. Those within 0.3 eV can differ, since a flatter band nearby can outweigh that state.", "The rest of the states lies in shells that aren't named, such as most elements' outer s, or in no orbital, as between the atoms. At the lowest empty state it is so large that the named shells are a poor description. Most metals' empty p shells aren't projected on, so their neighbours' counts and shares take in part of that weight.", "The d shell of La is wide enough to take in part of the neighbours' states, so its weight in the filled states can be too high.", "The f shell of La is empty in the free atom, so its count is mixed in from other states, and its weight in the filled states depends much on the projection.", "r²SCAN puts the empty f levels of La too low, so their share of the lowest empty states can be too high.", "These states are calculated without spin–orbit coupling, which would split Rb 4p.", "The remaining notes are on the crystal's structure and ground state.", "The gap in r²SCAN is typically 20 to 30% too narrow, by our tests."], "values": {"filled_shells": {"Rb 4p": {"electrons_per_atom": 6.0, "centre_eV": -9.12, "lower_mark_eV": -9.5, "upper_mark_eV": -8.8}, "La 5d": {"electrons_per_atom": 1.2, "centre_eV": -3.57, "lower_mark_eV": -7.4, "upper_mark_eV": -0.8}, "La 4f": {"electrons_per_atom": 0.2, "centre_eV": -2.31, "lower_mark_eV": -5.3, "upper_mark_eV": -0.3}, "P 3p": {"electrons_per_atom": 1.1, "centre_eV": -4.49, "lower_mark_eV": -5.5, "upper_mark_eV": -2.8}, "O 2p": {"electrons_per_atom": 5.0, "centre_eV": -2.24, "lower_mark_eV": -5.3, "upper_mark_eV": -0.2}}, "shares_within_0.3_eV_of_the_valence_band_top_percent": {"O 2p": 97, "La 5d": 1, "La 4f": 1, "the rest": 2}, "shares_within_0.3_eV_of_the_conduction_band_bottom_percent": {"La 4f": 96, "O 2p": 1, "La 5d": 1, "the rest": 2}, "shares_of_the_highest_filled_state_percent": {"O 2p": 98, "La 5d": 1, "the rest": 1}, "shares_of_the_lowest_empty_state_percent": {"La 5d": 1, "the rest": 99}}, "structure": {"cell": {"a": 5.87, "c": 8.147}, "sites": [["Rb", "1a", 0, 0, 0], ["Rb", "2d", "1/3", "2/3", 0.2566], ["La", "1b", 0, 0, 0.5], ["P", "2d", "1/3", "2/3", 0.7414], ["O", "2d", "1/3", "2/3", 0.9267], ["O", "6i", 0.1901, 0.8099, 0.6733]], "relaxed_in": "r²SCAN", "starting_structure": "a calculated one, made by putting other elements into a structure from the Materials Project or the Crystallography Open Database and relaxing it with the learned potential PET-OMat"}, "ground_state": {"method": "r²SCAN", "program": "our DFT code", "energy_above_hull_meV_per_atom": 42, "magnetic_order": "none"}, "notes_on_the_results": {"notes": ["The highest energy at which Rb 4p holds most of the states is −8.84 eV, and the next band begins 1.40 eV above that.", "The remaining notes are on the crystal's structure and ground state.", "The crystal lies 42 meV per atom above another structure of this formula, one built by analogy with a form of K₃LaP₂O₈, in space group P2_1/m."]}, "run_times": {"this_property": ["Our DFT code, r²SCAN single point with density of states (14 atoms, 75 k-points, 847-point k-mesh for the density of states): 19 s on 16 vCPUs (Intel Xeon)."]}}